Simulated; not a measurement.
{"formula": "LaMn2P2", "space_group": "I4/mmm", "property": "magnetic moments under pressure", "method": {"name": "r²SCAN, from cells of slightly less and more volume with the shape and atoms relaxed, at 0 K", "program": "dft", "known_error": "In our tests of r²SCAN on three strongly magnetic metals, the net moment's fall with pressure was within 12% of the measured one in two of them, but three times too small in YFe₂, and in 29 crystals whose d ln m/d ln V was 1 or more, another meta-GGA found no magnetic order in half, and typically differed by a factor of two in the rest."}, "notes": ["r²SCAN can give V, Cr or Mn moments that are too large, or that the real metal lacks, and may then make it far too soft. In one test, on ten metals in which a third or more of the atoms were of those elements and had at least 1 μB, three bulk moduli were 24 to 43% below the measured ones, and the rest within 18%.", "The remaining notes are on the crystal's structure and ground state.", "r²SCAN can give a metal moments that are too large, or that the real one lacks, and can choose the wrong order.", "r²SCAN's large moments on Mn made several metals' volumes over 5% too large in our tests."], "structure": {"cell": {"a": 3.888, "c": 12.269}, "sites": [["La", "2a", 0, 0, 0], ["Mn", "4d", 0, 0.5, 0.25], ["P", "4e", 0, 0, 0.366]], "relaxed_in": "r²SCAN", "starting_structure": "a calculated one, made by putting other elements into a structure from the Materials Project or the Crystallography Open Database and relaxing it with the learned potential PET-OMat"}, "values": {"log_moment_slope_with_log_volume": 0.69, "hydrostatic_bulk_modulus_GPa": 77.7}, "ground_state": {"method": "r²SCAN", "program": "dft", "energy_above_hull_meV_per_atom": 9, "magnetic_order": "antiferromagnetic"}, "notes_on_the_results": {"notes": ["With 2% less and more volume (steps of 0.02 in ln V), and the shape and atoms relaxed, in the same magnetic order, the pressure changes by +1.61 and −1.49 GPa, which is a bulk modulus of 77.7 GPa. Each 1% of volume changes a by 0.27% and c by 0.45%.", "The integral of the spin density's size, which is 1.62 μB per atom, changes by −1.40% when squeezed and by +1.35% when stretched, so d ln m/d ln V is 0.69."]}, "run_times": {"this_property": ["r²SCAN relaxation in a fixed cell, 5 runs (10 atoms, 486 k-points, spin-polarised): from 10 s (1 step) to 19 s (3 steps) on 16 vCPUs (AMD EPYC), summing to 68 s."]}}